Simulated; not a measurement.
{"series": "on α-cristobalite SiO₂(101) with 4.9 single silanols per nm²: first SiMe₂(NMe₂)₂ binds at O–H and loses NMe₂ as HNMe₂; and in this step the radical O takes a hydrogen from the grafted group's L", "what_changes": "which ligand L reacts", "about": "These values are gathered from the members' own records, and the series may have further members that aren't given here. A pair of members is compared in the methods that have both. The methods disagree on it if two put it in opposite orders, each by more than any stated margin, and it's otherwise too close to tell if one is within that margin. Signs are counted likewise. A percentage is null where the mean size is within the margin. Agreement between methods doesn't show that they're right.", "quantities": [{"quantity": "the reaction energy, in eV", "methods_and_checks": ["Plane-wave PAW DFT on slabs in the DFT code, with no zero-point terms. A learned potential proposed the structures, r²SCAN+rVV10 converged them, and any other method is a single point on those. This sort of step hasn't been checked against measurements. Where 17 of our saddles' energies from the gas were set against experiments, mostly for small molecules on silicon and metals, r²SCAN+rVV10 was off by 0.38 eV on average (70% of their mean size), and too low in 16. On the same structures the error was 0.30 eV (55%) in rev-vdW-DF2, 0.28 eV (51%) in RPBE. RPBE has no dispersion term, so can put a state that dispersion binds, as it does a large adsorbed molecule, far too high. The methods' agreement is therefore also counted without it."], "members": [{"member": "Me", "r²SCAN+rVV10": -0.19, "HSE06-D3(BJ)": -0.01, "rev-vdW-DF2": -0.14, "RPBE": -0.17, "ωB97M-V": 0.06}, {"member": "NMe₂", "r²SCAN+rVV10": -0.53, "HSE06-D3(BJ)": -0.42, "rev-vdW-DF2": -0.57, "RPBE": -0.66, "ωB97M-V": -0.36}], "agreement": {"margin": 0.03, "all methods but RPBE": {"on_each_member's_sign": {"agree": 1, "disagree": 1}, "on_each_pair's_order": {"agree": 1, "disagree": 0}}, "all methods": {"on_each_member's_sign": {"agree": 1, "disagree": 1}, "on_each_pair's_order": {"agree": 1, "disagree": 0}}, "HSE06-D3(BJ) against r²SCAN+rVV10": {"on_each_member's_sign": {"agree": 1, "disagree": 0, "too_close_to_tell": 1}, "on_each_pair's_order": {"agree": 1, "disagree": 0}, "mean_difference": 0.145, "mean_absolute_difference_as_percent_of_the_mean_size": 40.3, "mean_absolute_difference_in_changes_between_members_as_percent_of_their_mean_size": 20.6}, "rev-vdW-DF2 against r²SCAN+rVV10": {"on_each_member's_sign": {"agree": 2, "disagree": 0}, "on_each_pair's_order": {"agree": 1, "disagree": 0}, "mean_difference": 0.005, "mean_absolute_difference_as_percent_of_the_mean_size": 12.5, "mean_absolute_difference_in_changes_between_members_as_percent_of_their_mean_size": 26.5}, "ωB97M-V against r²SCAN+rVV10": {"on_each_member's_sign": {"agree": 1, "disagree": 1}, "on_each_pair's_order": {"agree": 1, "disagree": 0}, "mean_difference": 0.21, "mean_absolute_difference_as_percent_of_the_mean_size": 58.3, "mean_absolute_difference_in_changes_between_members_as_percent_of_their_mean_size": 23.5}, "RPBE against r²SCAN+rVV10": {"on_each_member's_sign": {"agree": 2, "disagree": 0}, "on_each_pair's_order": {"agree": 1, "disagree": 0}, "mean_difference": -0.055, "mean_absolute_difference_as_percent_of_the_mean_size": 20.8, "mean_absolute_difference_in_changes_between_members_as_percent_of_their_mean_size": 44.1}}}]}